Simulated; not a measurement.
{"formula": "Ba5Sr2Ag", "space_group": "Pbam", "property": "magnetic ground state among collinear orders", "method": {"name": "r²SCAN", "program": "dft", "known_error": "On metals with no moment on V to Ni or in an f shell in our tests, it told rightly whether a magnet has a net moment or is an antiferromagnet in 4 of 7, gave moments to 7 of 18 that have no magnetic order, and made weak magnets' moments several times too large. Its competing phases and elements may have used any of our builds. Put on one zero, their energies agreed within 0.13 meV per atom in nine of ten, but about one magnetic run in fifty ended in another state."}, "notes": ["The moments are spins alone, and a site's is that within a sphere whose radius is about 0.4 of its atom's shortest bond.", "A label such as Ba1 counts that element's sites, in the structure's order."], "caution": "Some of these results are doubtful; see the notes after them.", "values": {"magnetic_order": "antiferromagnetic", "kind_of_order_is_decided_in_this_method": true, "net_moment_μB_per_formula_unit": 0.0, "site_moments_μB": {"Ba1": [0.19, -0.19], "Ba2": [0.09, -0.09, 0.03, -0.03], "Ba3": [0.05, -0.05, 0.02, -0.02]}}, "structure": {"cell": {"a": 10.666, "b": 19.604, "c": 4.277}, "sites": [["Ba", "2a", 0, 0, 0], ["Ba", "4g", 0.0023, 0.2231, 0], ["Ba", "4h", 0.1859, 0.3984, 0.5], ["Sr", "4h", 0.183, 0.6033, 0.5], ["Ag", "2c", 0, 0.5, 0]], "relaxed_in": "r²SCAN", "starting_structure": "a calculated one from the Alexandria database"}, "ground_state": {"method": "r²SCAN", "program": "dft", "energy_above_hull_meV_per_atom": 51}, "notes_on_the_results": {"notes": ["By their coarse meshes of k-points, the list's energies can be several meV off.", "Spins are parallel out to 8.55 Å, and opposed in all of the Ba1–Ba1 pairs at 10.67 Å and in half at 11.16 Å. The spins form (100) layers 5.3 Å apart, two up and two down. Only some starts reach its moments, and DFT often gives such a metal moments that the real one lacks, so this one's may not be real.", "This is the lowest state found from nine collinear starts. The list's distances and energies, per magnetic atom, are from rougher runs with fewer k-points, on the structure relaxed from parallel spins. With the two compared states relaxed and with the full k-points, this state lies 75 meV per magnetic atom below the state that is the list's zero. The list leaves out further states, from −36 up. The atoms that count as magnetic here are 1/5 of the Ba.", "In its magnetic order, a distortion shifts atoms by up to 0.09 Å, which is averaged out in the structure that is given."]}}